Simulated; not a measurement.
{"formula": "TiNiIrAl", "space_group": "F-43m", "property": "Mössbauer parameters", "of": {"nucleus": "193Ir"}, "method": {"name": "r²SCAN", "program": "dft", "known_error": "These runs use the DFT code's usual PAW data, as the ground state did."}, "notes": ["The hyperfine field rests on the calculated magnetic order, leaves out its orbital and dipolar parts, which can be as large, and isn't given as a value. It has hardly been tested at this nucleus, and may be several times off.", "Spin–orbit coupling is left out, which can move the gradients at and beside Ir. In our tests it moved some heavy elements' by next to nothing, and Bi's in Bi₂Se₃ by over half.", "The gradients are those of the magnetic state, whose order, uneven filling of the orbitals or slight distortion can give a site a gradient or an asymmetry that the structure's symmetry forbids.", "The remaining notes are on the crystal's structure and ground state.", "r²SCAN can choose the wrong magnetic order, or give one to a crystal that really has none."], "caution": "The crystal's structure or ground state is in some doubt; see the notes after the results.", "values": {"sites": {"Ir": {"isomer_shift_mm_per_s": 1.4, "quadrupole_splitting_mm_per_s": 0.13, "Vzz_1e21_V_per_m2": 0.86, "asymmetry": 0, "Vzz_axis": "along ⟨111⟩ (along its bonds to Al and Ti)", "contact_hyperfine_field_T": null}}}, "structure": {"cell": {"a": 6.001}, "sites": [["Ti", "4a", 0, 0, 0], ["Ni", "4c", 0.25, 0.25, 0.25], ["Ir", "4d", 0.75, 0.75, 0.75], ["Al", "4b", 0.5, 0.5, 0.5]], "relaxed_in": "r²SCAN", "starting_structure": "a calculated one from the Open Quantum Materials Database"}, "ground_state": {"method": "r²SCAN", "program": "dft", "energy_above_hull_meV_per_atom": 0, "magnetic_order": "antiferromagnetic"}, "notes_on_the_results": {"notes": ["The parameters are for atoms at rest. Velocities are for the γ ray of 73 keV. The splitting has the sign of eQVzz, for the ground level's tabulated quadrupole moment Q of +751 mb (Stone, IAEA, INDC(NDS)-0833, 2021).", "At Ir the calculation gives a contact hyperfine field of size 1.8 T.", "By Löwdin's projections in the DFT code, Ir's d orbitals hold 8.09 electrons, and dxy + dx²−y² − (dxz + dyz)/2 − dz² is 0.00, with z along the axis of Vzz. These counts move charge from anions to cations, so they compare only between sites with like neighbours, and to about 0.03 electron. A positive imbalance makes Vzz more positive, but uneven p orbitals, which aren't counted, often outweigh it.", "The isomer shift is against Ir metal, from the density at the nucleus by a straight line that is fitted to the measured shifts of 7 sites. So few sites make the known error itself unsure, and five of them are complex ions, which we calculated in salts of our own choice.", "The structure's symmetry would allow no gradient at Ir, but the magnetic order, or a distortion too slight to be shown, breaks that symmetry.", "The remaining notes are on the crystal's structure and ground state.", "Calculated moments can open a gap as narrow as this crystal's in one that is really a metal, as r²SCAN's do in TaSe₂, though a real gap may also be wider."]}, "run_times": {"this_property": ["r²SCAN single point with electric field gradients (8 atoms, 392 k-points, spin-polarised): 50 s on 4 vCPUs (Intel Xeon).", "r²SCAN single point (8 atoms, 392 k-points, spin-polarised): 47 s on 4 vCPUs (AMD EPYC).", "Together these used 6.5 vCPU-minutes."]}}